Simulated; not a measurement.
{"formula": "RbYTe2", "space_group": "P6_3/mmc", "property": "Seebeck coefficient against doping and temperature", "of": {"carriers": "electrons"}, "method": {"name": "Boltzmann equation at a constant relaxation time, on HSE06's bands with spin–orbit coupling, as our own script fitted them to its levels and r²SCAN's", "program": "The DFT code and BoltzTraP2 26.3.1", "known_error": "In our only tests with gaps over 1 eV in r²SCAN, on three oxides and TiCoSb, whose gaps reach 2.2 eV, it fell short of all 14 measured coefficients, typically by a third. Our checks add no k-points between the lines that a note describes, so a value can occasionally be off by several times what they show, above all where many bands cross near an edge, as in a supercell."}, "notes": ["Each mass is that of one parabolic band with as many electrons and the same conductivity or Seebeck coefficient.", "The values without an axis are for grains of all orientations side by side.", "While one sign of carrier conducts, the coefficient depends on how the relaxation time changes with energy, and not on its length. The second set of values has scattering in proportion to the density of states, which in doped crystals missed measurements by more, nearly always falling short, and sometimes had the wrong sign.", "The highest power factor is sought among the dopings of 10¹⁷ to 10²¹ per cm³ that give the coefficient the carriers' own sign, and leave the Fermi level within 0.5 eV of the gap.", "Doping only moves the Fermi level in the static crystal's bands, which is crude at 10²¹ per cm³. Phonon drag and polarons are left out, and whether the crystal can be so doped or so heated isn't calculated.", "The remaining notes are on the crystal's structure and ground state.", "The gap in r²SCAN+rVV10 is typically 20 to 30% too narrow, by our tests.", "With spin–orbit coupling a gap in r²SCAN+rVV10 is usually too narrow, so it needn't be nearer the real one than the gap without."], "values": {"net_doping_per_cm3": [1e+18, 1e+19, 1e+20, 1e+21], "seebeck_coefficient_microvolt_per_K": {"300 K": [-523, -326, -146, -43], "600 K": [-616, -419, -228, -83], "900 K": [-674, -476, -282, -116]}, "seebeck_coefficient_with_scattering_by_density_of_states_microvolt_per_K": {"300 K": [-476, -280, null, -18], "600 K": [-562, -365, -176, -43], "900 K": [-615, -418, -225, -72]}, "seebeck_coefficient_by_axis_microvolt_per_K": {"a": {"300 K": [-524, -328, -147, -47], "600 K": [-620, -423, -232, -91], "900 K": [-681, -483, -289, -125]}, "c": {"300 K": [-519, -323, null, null], "600 K": [-604, null, null, null], "900 K": [null, null, null, null]}}, "conductivity_over_relaxation_time_1e18_per_ohm_m_s": {"300 K": [0.057, 0.56, 5.5, 47], "600 K": [0.053, 0.53, 5.2, 46], "900 K": [0.05, 0.5, 4.9, 44]}, "conductivity_over_relaxation_time_by_axis_1e18_per_ohm_m_s": {"a": {"300 K": [0.064, 0.64, 6.2, 56], "600 K": [0.061, 0.61, 6.0, 56], "900 K": [0.059, 0.59, 5.8, 56]}, "c": {"300 K": [0.043, 0.42, 4.1, null], "600 K": [0.038, null, null, null], "900 K": [null, null, null, null]}}, "undoped_seebeck_coefficient_microvolt_per_K": {"900 K": null}, "undoped_seebeck_coefficient_with_scattering_by_density_of_states_microvolt_per_K": {"900 K": 388}, "undoped_seebeck_coefficient_by_axis_microvolt_per_K": {"a": {"900 K": 58}, "c": {"900 K": null}}, "undoped_conductivity_over_relaxation_time_1e18_per_ohm_m_s": {"900 K": 0.00021}, "undoped_conductivity_over_relaxation_time_by_axis_1e18_per_ohm_m_s": {"a": {"900 K": 0.00028}, "c": {"900 K": null}}, "undoped_carriers_of_each_sign_per_cm3": {"900 K": 2200000000000000.0}, "fermi_level_above_the_conduction_band_bottom_eV": {"300 K": [-0.09, -0.03, 0.05, 0.26], "600 K": [-0.24, -0.12, 0.01, 0.24], "900 K": [-0.41, -0.23, -0.05, 0.22]}, "conductivity_mass_in_electron_masses": {"300 K": [0.5, 0.5, 0.51, 0.6], "600 K": [0.53, 0.53, 0.54, 0.61], "900 K": [0.56, 0.56, 0.57, 0.63]}, "seebeck_mass_in_electron_masses": {"300 K": [1.3, 1.3, 1.3, 1.4], "600 K": [1.3, 1.3, 1.3, 1.5], "900 K": [1.3, 1.3, 1.4, 1.4]}, "highest_power_factor_over_relaxation_time_1e10_W_per_m_K2_s": {"300 K": 12, "600 K": 34, "900 K": 61}, "doping_at_that_power_factor_per_cm3": {"300 K": 1e+20, "600 K": 4e+20, "900 K": 7e+20}, "seebeck_coefficient_at_that_power_factor_microvolt_per_K": {"300 K": -134, "600 K": -128, "900 K": -135}, "gap_of_these_bands_eV": 1.72}, "structure": {"cell": {"a": 4.48, "c": 16.929}, "sites": [["Rb", "2c", "1/3", "2/3", 0.25], ["Y", "2a", 0, 0, 0], ["Te", "4f", "1/3", "2/3", 0.6009]], "relaxed_in": "r²SCAN+rVV10", "starting_structure": "a calculated one from the Materials Project"}, "ground_state": {"method": "r²SCAN+rVV10", "program": "dft", "energy_above_hull_meV_per_atom": 0, "magnetic_order": "none"}, "notes_on_the_results": {"notes": ["The bands are r²SCAN's, corrected by a fit to HSE06's own levels at 35 k-points. Near the edges the fit misses a point that is left out of it by about 1 meV, on average.", "The bands have a gap of 1.72 eV, against a gap of 1.41 eV in r²SCAN with spin–orbit coupling.", "The sums count the calculated bands' states within 1.2 eV of the band edges, with BoltzTraP2's limit on the Fermi function's argument (fd._FD_XMAX) set to 60. For the second set, our script finds the mean squared velocity at each energy in bins of 0.005 meV, on up to eight randomly shifted k-meshes.", "BoltzTraP2 interpolated the bands from 132 k-points that symmetry leaves distinct, and misses further points near the edges by about 2 meV. The crystal's lattice planes lie up to 16.9 Å apart, so each k-point near a band edge was put on a line of 12 across the zone, at right angles to those planes. As a check, the sums were repeated with lines of half as many, and with a Fourier series that is smoother from one line to the next, each time with other random shifts. That changes the given tables of Seebeck coefficients and conductivities by 5% or less, with a coefficient's size taken as at least 86 μV/K and at most 500. Any that it changes by over 5%, or doesn't give, is null, as is an axis's coefficient wherever its conductivity is. So is any mass or power factor that rests on one, or itself changes by over 10%, or whose best doping isn't settled.", "The undoped values hang on the gap, and the coefficient above all on the assumption that electrons and holes have the same relaxation time. At 900 K they hold only for a perfect crystal, since a real one's defects can outnumber so few carriers. At 300 and 600 K so few carriers cross the gap that they aren't given."]}, "run_times": {"this_property": ["r²SCAN single point, 2 runs (8 atoms): 7 s (50 k-points) and 9 s (243 k-points) on 4 vCPUs (Intel Xeon).", "r²SCAN single point with band energies, 3 runs (8 atoms, 50 k-points): from 6 s (bands at 10 k-points) to 11 s (bands at 28 k-points) on 4 vCPUs (Intel Xeon), summing to 25 s.", "r²SCAN+SOC single point with band energies, 3 runs (8 atoms, 50 k-points): from 9 s (bands at 10 k-points) to 16 s (bands at 78 k-points) on 16 vCPUs, summing to 38 s.", "r²SCAN+SOC single point with band energies (8 atoms, 50 k-points, bands at 4 k-points): 22 s on 4 vCPUs (Intel Xeon Platinum 8488C).", "Gaussian-process model of a hybrid's correction to the bands, 3 runs: 2 s each on 4 vCPUs (AMD EPYC), summing to 6 s.", "HSE06+SOC single point with band energies, 2 runs (8 atoms, 16 k-points, light settings): 78 s (bands at 13 k-points) and 1.8 min (bands at 18 k-points) on 16 vCPUs (AMD EPYC).", "r²SCAN+SOC single point with band energies (8 atoms, 50 k-points, bands at 66 k-points): 41 s on 16 vCPUs (Intel Xeon).", "BoltzTraP2, band interpolation and Boltzmann transport, 3 runs (8 atoms, 10 bands): from 16 s (132 irreducible k-points) to 21 s (84 irreducible k-points) on 4 vCPUs (AMD EPYC), summing to 55 s.", "Together these used 78 vCPU-minutes."]}}